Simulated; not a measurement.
{"formula": "Ba2YInTe5", "space_group": "Cmc2_1", "property": "an insulator's quasiparticle gap, as photoemission measures it", "method": {"name": "G₀W₀, starting from the crystal as relaxed in r²SCAN+rVV10", "program": "dft", "settings": {"start": "r²SCAN"}, "as_run": ["G₀W₀ from r²SCAN, by the DFT code, on the structure that r²SCAN+rVV10 relaxed in the DFT code, with the screening's full dependence on frequency and without spin–orbit coupling or phonons."], "by_quantity": ["band gap, least direct gap: G₀W₀ from r²SCAN"], "in_general": "One step of many-body perturbation theory corrects a starting functional's band edges for screened exchange and correlation. Excitons, phonons and spin–orbit coupling, which usually lower absorption edges, are left out. Started from r²SCAN it averaged 0.1 eV above 24 simple solids' measured gaps, and started from HSE06 0.3, scattering by 0.2. From r²SCAN, shallow filled d levels left gaps too narrow, by 1.4 eV in CuCl and 0.5 in ZnO, probably partly because our basis is incomplete. The DFT code calculates the quasiparticle levels. Our own scripts extrapolate them in plane waves and k-points, interpolate the corrections onto the crystal's denser bands, and for heavy atoms may estimate spin–orbit coupling from its effect in r²SCAN."}, "notes": ["G₀W₀ from r²SCAN, by the DFT code, on the structure that r²SCAN+rVV10 relaxed in the DFT code, with the screening's full dependence on frequency and without spin–orbit coupling or phonons."], "structure": {"cell": {"a": 4.545, "b": 20.228, "c": 14.189}, "sites": [["Ba", "4a", 0, 0.1191, 0], ["Ba", "4a", 0, 0.1304, 0.3663], ["Y", "4a", 0, 0.2088, 0.6642], ["In", "4a", 0, 0.444, 0.249], ["Te", "4a", 0, 0.049, 0.6316], ["Te", "4a", 0, 0.2922, 0.0207], ["Te", "4a", 0, 0.3097, 0.3174], ["Te", "4a", 0, 0.3563, 0.681], ["Te", "4a", 0, 0.4956, 0.921]], "relaxed_in": "r²SCAN+rVV10", "starting_structure": "a measured one from the Crystallography Open Database"}, "values": {"band_gap_by_G₀W₀_from_r²SCAN_in_eV": 1.79, "least_direct_gap_by_G₀W₀_from_r²SCAN_in_eV": 1.79, "excess_of_the_least_direct_gap_over_the_band_gap_by_G₀W₀_from_r²SCAN_in_eV": 0}, "notes_on_the_results": {"notes": ["Band gap by G₀W₀: 1.79 eV, direct, at Γ.", "In r²SCAN without rVV10, G₀W₀'s two edge states lie 1.07 eV apart. With bare exact exchange in place of r²SCAN's exchange and correlation they would lie 6.3 eV apart, so screening takes back 4.5 eV. The quasiparticles' weights Z are 0.77 at the top and 0.78 at the bottom.", "Convergence: 10 k-points, with the screening and the empty bands cut off at 100 eV, give an unconverged 1.69 eV. Extrapolating the mesh, from 5 and 10 points, changes that by +0.06 eV. Extrapolating the basis, by runs with harder PAW files and cutoffs of up to 260 eV on a coarser mesh, and by a remainder that is fitted to higher cutoffs in small cells, changes it by +0.05 eV. The numerical error is about ±0.07 eV, mostly from the k-mesh.", "Spin–orbit coupling narrows r²SCAN's gap by 0.23 eV, and with its effect on each edge G₀W₀ would give about 1.57 eV."], "on_the_method": {"caveats": ["The numerical error is about ±0.07 eV, mostly from the k-mesh."], "uncertainty_of_the_calculation": {"band gap": "0.07 eV"}}}, "run_times": {"this_calculation": ["G₀W₀@r²SCAN quasiparticle energies with their ground state, 3 runs (18 atoms): from 70 s (3 k-points, 1,725 bands, 105 eV screening cutoff) to 3.4 min (10 k-points, 1,605 bands, 100 eV screening cutoff) on 16 vCPUs, summing to 6.0 min.", "G₀W₀@r²SCAN quasiparticle energies with their ground state (18 atoms, 3 k-points, 1,605 bands, 100 eV screening cutoff): 2.5 min on 4 vCPUs (AMD EPYC).", "G₀W₀@r²SCAN quasiparticle energies with their ground state, 2 runs (18 atoms, 3 k-points): 2.5 min (3,271 bands, 165 eV screening cutoff) and 11 min (6,341 bands, 260 eV screening cutoff) on 60 vCPUs (AMD EPYC).", "r²SCAN+rVV10 single point with band energies, 2 runs (18 atoms, 20 k-points, bands at 1 k-point): 19 to 21 s each on 4 vCPUs (AMD EPYC).", "r²SCAN single point, 2 runs (18 atoms): 39 s (20 k-points) and 40 s (81 k-points) on 4 vCPUs.", "r²SCAN single point with band energies, 3 runs (18 atoms, 20 k-points): from 23 s (bands at 1 k-point) to 62 s (bands at 4 k-points) on 4 vCPUs, summing to 2.1 min.", "r²SCAN+SOC single point with band energies (18 atoms, 20 k-points, with a search for the band edges over many further k-points): 3.0 min on 16 vCPUs (Intel Xeon).", "Together these used 16 vCPU-hours."]}}